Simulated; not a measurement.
{"formula": "WSeS", "space_group": "P-3m1", "property": "point defect", "of": {"defect": "Se on W's site"}, "method": {"name": "HSE06 supercell at one k-point, with the atoms held where r²SCAN+rVV10 left them after a search in PBEsol, and corrected for its size", "program": "VASP 6.6.1, with our DFT code for the band gap and the permittivities, and pydefect 0.10.1 for the correction", "known_error": "This sort of defect wasn't checked systematically, but donors' levels deeper than 0.1 eV were 0.3 eV from measured ones on average, and anion vacancies' 0.5 eV."}, "notes": ["Charges from +2 to −2 were calculated, in a supercell of 54 atoms whose images lie 9.7 Å apart. There, at one mean-value k-point, away from Γ, VASP relaxed 18 defect structures with PBEsol, and then, with r²SCAN+rVV10, the best at each charge that the defect held. A relaxation stops, often at its first step in the second functional, once it is predicted to gain under 4 meV more in the first or 8 meV in the second, and that gain is counted. One that runs out of steps may have up to 50 meV left. The size correction (after Kumagai and Oba) uses a static permittivity of 5.9 to 14.1 by axis.", "Only the nearest neighbours are listed, so longer bonds may be left out."], "caution": "The crystal's structure or ground state is in some doubt; see the notes after the results.", "values": {"host_band_gap_eV": 1.39, "stable_charges": [0, -1], "transition_levels": [{"charges": "0/-1", "above_valence_band_eV": 0.8, "below_conduction_band_eV": 0.59}]}, "structure": {"cell": {"a": 3.234, "c": 12.83}, "sites": [["W", "2d", "1/3", "2/3", 0.2402], ["Se", "2d", "1/3", "2/3", 0.6274], ["S", "2d", "1/3", "2/3", 0.879]], "relaxed_in": "r²SCAN+rVV10", "starting_structure": "a calculated one from the Materials Project"}, "ground_state": {"method": "r²SCAN+rVV10", "program": "our DFT code", "energy_above_hull_meV_per_atom": 11, "magnetic_order": "none"}, "notes_on_the_results": {"notes": ["VASP then ran HSE06 on four of the defect's structures and on the perfect cell, with the atoms held. Those are the states that were stable in r²SCAN or might become so, and the hybrid hasn't tested any other charge. The valence-band top is the perfect cell's highest level, moved by r²SCAN's step from its k-point to the true top, and the gap of 1.4 eV is HSE06's by our DFT code. These values leave out spin–orbit coupling, which narrows the ground state's gap by 0.05 eV.", "As the Fermi level rises through the gap, the defect's charge goes from 0 to −1. (0/−1) lies 0.80 eV above the valence-band top and 0.59 eV below the conduction-band bottom. No positive state was found to be stable in the gap (though the crossing (+1/0) lies only 0.10 eV inside the valence band).", "Counting from the valence-band top, the study from r²SCAN+rVV10's energies, in the same gap, has (0/−1) at 0.72 eV; (−1/−2) at 1.31 eV.", "At a charge of 0, it has 2 S at 2.40 Å, 2 Se at 2.50 Å and 2 W at 2.73 Å, where W had 3 S at 2.41 Å and 3 Se at 2.52 Å (of which 1 Se is now 3.16 Å away and 1 S is now 2.95 Å away), and lies 0.7 Å off the site. At a charge of −1, with one unpaired electron and 72% of the atoms' spin on two W, it has 2 S at 2.38 Å, 2 Se at 2.53 Å and 2 W at 2.74 Å, where W had 3 S at 2.41 Å and 3 Se at 2.52 Å (of which 1 Se is now 3.18 Å away and 1 S is now 2.94 Å away), and lies 0.7 Å off the site.", "The remaining notes are on the crystal's structure and ground state.", "Only estimates put some other structures of this formula higher, so one may still be lower. They rest on stored DFT results in VASP's r²SCAN+rVV10, shifted by a fit to the scale of our DFT code's r²SCAN+rVV10. Only the shift depends on structures that a learned potential relaxed.", "At its size, the gap in r²SCAN+rVV10 is typically 20 to 40% too narrow, by our tests, and can be under half the real one."]}, "run_times": {"this_property": ["Our DFT code, r²SCAN single point, 2 runs (6 atoms): 6 s (98 k-points) and 8 s (432 k-points) on 4 vCPUs (AMD EPYC).", "Our DFT code, r²SCAN single point with band energies, 4 runs (6 atoms): from 5 s (225 k-points, bands at 4 k-points) to 11 s (98 k-points, bands at 96 k-points) on 4 vCPUs (AMD EPYC), summing to 30 s.", "Our DFT code, HSE06 single point with band energies (6 atoms, 225 k-points, bands at 4 k-points): 71 s on 16 vCPUs (Intel Xeon).", "Our DFT code, r²SCAN DFPT Γ-point phonons, permittivity and Born charges with their ground state (6 atoms, 225 k-points, further k-points of its own for the field's response): 32 s on 4 vCPUs (AMD EPYC 9R45).", "pydefect, finite-size charge corrections, 19 runs: 2 to 5 s each on 4 vCPUs, summing to 50 s.", "Its runs, timed or not, include those on the perfect crystal, and the semilocal search for the defect's structures."]}}